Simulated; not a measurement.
{"formula": "Mg2AgAu4Al", "space_group": "R-3m", "property": "relaxed structure and formation energy", "method": {"name": "r²SCAN", "program": "dft", "known_error": "On alloys and other crystals with few anions or none in our tests, it missed measured formation enthalpies by 0.05 eV per atom and volumes by 1.5% on average. Its competing phases and elements may have used one too. Put on one zero, their energies agreed within 0.13 meV per atom in nine of ten, but about one magnetic run in fifty ended in another state."}, "notes": ["A learned potential took the relaxation's first steps, and DFT finished it. No distortion of lower symmetry was looked for, except any that an order of spins or orbitals brings, so the crystal may be unstable against one.", "The values with spin–orbit coupling rest on a further run, with no atom moved. All the others leave it out.", "The hull is built from a list of measured and predicted phases of these elements, in the same method. Most of those were relaxed by a learned potential and then loosely by DFT, which in a few left the potential's cell as it was.", "In our tests the cohesive energies of 22 transition metals missed by 0.4 eV per atom on average, and a compound carries its elements' errors in proportion.", "The states at the Fermi level are averaged over about 0.1 eV.", "A label such as Au1 counts that element's sites, in the structure's order.", "The formation energy is relative to hcp Mg, fcc Ag, fcc Au and fcc Al.", "Our list of phases has no other structure of this formula, so none was compared."], "structure": {"cell": {"a": 4.576, "c": 22.545}, "sites": [["Mg", "6c", 0, 0, 0.2555], ["Ag", "3a", 0, 0, 0], ["Au", "6c", 0, 0, 0.1314], ["Au", "6c", 0, 0, 0.3834], ["Al", "3b", 0, 0, 0.5]], "relaxed_in": "r²SCAN", "before_relaxation": {"source": "a calculated one from the Alexandria database", "space_group": "R-3m", "cell": {"a": 4.617, "c": 22.8}, "sites": [["Mg", "6c", 0, 0, 0.2564], ["Ag", "3a", 0, 0, 0], ["Au", "6c", 0, 0, 0.1317], ["Au", "6c", 0, 0, 0.3842], ["Al", "3b", 0, 0, 0.5]]}}, "values": {"formation_energy_eV_per_atom": -0.445, "energy_above_hull_meV_per_atom": 1, "cohesive_energy_eV_per_atom": 3.39, "band_gap_eV": 0.0, "states_at_fermi_level_per_eV_per_atom": 0.25, "unenhanced_sommerfeld_coefficient_mJ_per_K2_per_mol_of_atoms": 0.6, "density_g_per_cm3": 11.83, "volume_Å3_per_atom": 17.04, "magnetic_order": "none", "formation_energy_with_spin_orbit_eV_per_atom": -0.453, "band_gap_with_spin_orbit_eV": 0.0, "states_at_fermi_level_with_spin_orbit_per_eV_per_atom": 0.26, "dimensions_of_bonding": 3, "is_polar": false, "nearest_neighbours_Å": {"Au–Al": 2.63, "Mg–Au": 2.72, "Ag–Au": 2.87}, "neighbours": {"Mg": "8 Au at 2.72 to 2.90 Å and 3 Ag at 3.17 Å", "Ag": "8 Au (6 at 2.87 and 2 at 2.96 Å) and 6 Mg at 3.17 Å", "Au1": "3 Al at 2.76 Å, 4 Mg (1 at 2.80 and 3 at 2.90 Å), 1 Ag at 2.96 Å and 6 Au (3 at 3.08 and 3 at 3.22 Å)", "Au2": "1 Al at 2.63 Å, 4 Mg (3 at 2.72 and 1 at 2.88 Å), 3 Ag at 2.87 Å and 3 Au at 3.22 Å", "Al": "8 Au (2 at 2.63 and 6 at 2.76 Å) [cube]"}, "shortest_distances_of_other_pairs_Å": {"Mg–Al": 3.32}, "lowest_mixture_of_other_formulas": [{"formula": "MgAgAu2", "space_group": "Pmmn", "share_of_atoms": 0.5, "formation_energy_eV_per_atom": -0.36, "structure_is_from": "Alexandria"}, {"formula": "MgAu2Al", "space_group": "P6_3/mmc", "share_of_atoms": 0.5, "formation_energy_eV_per_atom": -0.532, "structure_is_by_analogy": true}], "energy_above_that_mixture_meV_per_atom": 1}, "notes_on_the_results": {"notes": ["No lower state came from starting with parallel spins."]}, "run_times": {"relaxation_and_ground_state": ["The learned potential PET-MAD, first guess at the structure, which DFT may not use (8 atoms): 12 s on 4 vCPUs (AMD EPYC).", "r²SCAN single point, 5 runs (8 atoms): from 10 s (64 k-points, spin-polarised) to 19 s (864 k-points) on 4 vCPUs (AMD EPYC), summing to 64 s.", "r²SCAN relaxation (8 atoms, 256 k-points, 5 steps): 25 s on 4 vCPUs (AMD EPYC).", "r²SCAN single point with band energies (8 atoms, 392 k-points, bands at 154 k-points): 23 s on 4 vCPUs (AMD EPYC).", "r²SCAN single point with density of states (8 atoms, 196 k-points, 1,568-point k-mesh for the density of states): 20 s on 4 vCPUs (AMD EPYC).", "r²SCAN+SOC single point with density of states (8 atoms, 196 k-points, 1,568-point k-mesh for the density of states): 20 s on 16 vCPUs (AMD EPYC).", "Together these used 15 vCPU-minutes."]}}